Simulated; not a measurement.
{"formula": "YTaO4", "space_group": "P2/c", "property": "point defect", "of": {"defect": "interstitial Ta"}, "method": {"name": "DD-RSH-CAM supercell at one k-point, with the atoms held where r²SCAN left them after a search in PBEsol, and corrected for its size", "program": "VASP 6.6.1, with our DFT code for the band gap and the permittivities, and pydefect 0.10.1 for the correction", "known_error": "This sort of defect wasn't checked systematically, but donors' levels deeper than 0.1 eV were 0.4 eV from measured ones on average, and anion vacancies' 0.2 eV."}, "notes": ["Charges from +5 to −1 were calculated, in a supercell of 72 atoms whose images lie 9.5 Å apart. There, at one mean-value k-point, away from Γ, VASP relaxed 17 defect structures with PBEsol, and then, with r²SCAN, the best at each charge that the defect held. A relaxation stops, often at its first step in the second functional, once it is predicted to gain under 4 meV more in the first or 8 meV in the second, and that gain is counted. One that runs out of steps may have up to 50 meV left. The size correction (after Kumagai and Oba) uses a static permittivity of 13 to 21 by axis.", "Each charge's spin was chosen in PBEsol, at a k-point that splits degenerate levels, so a higher one may be the true one. Only its likeliest places were calculated, so a lower one may have been missed. Only the nearest neighbours are listed, so longer bonds may be left out.", "The remaining notes are on the crystal's structure and ground state.", "In a wide-gap oxide of Ti, V, Nb, Ta, Mo or W, the gap in r²SCAN is typically 0 to 15% below the measured edge of absorption, by our tests."], "caution": "Some of these results are doubtful; see the notes after them.", "values": {"host_band_gap_eV": 6.93, "stable_charges": [5, 4, 3, 2, 1, 0, -1], "transition_levels": [{"charges": "+5/+4", "above_valence_band_eV": 3.36, "below_conduction_band_eV": 3.57}, {"charges": "+4/+3", "above_valence_band_eV": 3.87, "below_conduction_band_eV": 3.06}, {"charges": "+3/+2", "above_valence_band_eV": 3.97, "below_conduction_band_eV": 2.96}, {"charges": "+2/+1", "above_valence_band_eV": 4.48, "below_conduction_band_eV": 2.45}, {"charges": "+1/0", "above_valence_band_eV": 5.23, "below_conduction_band_eV": 1.7}, {"charges": "0/-1", "above_valence_band_eV": 5.51, "below_conduction_band_eV": 1.42}]}, "structure": {"cell": {"a": 5.115, "b": 5.459, "c": 5.305, "beta": 96.46}, "sites": [["Y", "2e", 0, 0.234, 0.25], ["Ta", "2f", 0.5, 0.6947, 0.25], ["O", "4g", 0.2512, 0.0841, 0.5994], ["O", "4g", 0.2683, 0.4367, 0.9925]], "relaxed_in": "r²SCAN", "starting_structure": "a measured one from the Crystallography Open Database"}, "ground_state": {"method": "r²SCAN", "program": "our DFT code", "energy_above_hull_meV_per_atom": 0, "magnetic_order": "none"}, "notes_on_the_results": {"notes": ["VASP then ran DD-RSH-CAM on seven of the defect's structures and on the perfect cell, with the atoms held. Those are the states that were stable in r²SCAN or might become so, and the hybrid hasn't tested any other charge. The valence-band top is the perfect cell's highest level, moved by r²SCAN's step from its k-point to the true top, and the gap of 6.9 eV is DD-RSH-CAM's by our DFT code. These values leave out spin–orbit coupling, which narrows the ground state's gap by 0.03 eV. DD-RSH-CAM's share of exact exchange falls from 100% at short range to 23% at long range, which is the inverse of the crystal's electronic permittivity, and is half way between at 0.3 Å. Where a band edge is made of d levels whose shell isn't full, DD-RSH-CAM's gap can be far too wide: by 1 to 3 eV in the monoxides from MnO to NiO (Liu et al., 2020, J. Phys.: Condens. Matter 32, 015502). In our tests it is 0.7 eV too wide in TiO₂, whose shell is empty, and in LiCoO₂, whose cobalt has no moment, it is 6.5 eV where HSE06 gives 4.2.", "As the Fermi level rises through the gap, the defect's charge goes from +5 to +4, then +3, then +2, then +1, then 0, then −1. (+5/+4) lies 3.36 eV above the valence-band top and 3.57 eV below the conduction-band bottom. (+4/+3) lies 3.87 eV above the valence-band top and 3.06 eV below the conduction-band bottom. (+3/+2) lies 3.97 eV above the valence-band top and 2.96 eV below the conduction-band bottom. (+2/+1) lies 4.48 eV above the valence-band top and 2.45 eV below the conduction-band bottom. (+1/0) lies 5.23 eV above the valence-band top and 1.70 eV below the conduction-band bottom. (0/−1) lies 5.51 eV above the valence-band top and 1.42 eV below the conduction-band bottom.", "Counting from the valence-band top, the study from r²SCAN's energies, in HSE06's gap of 5.7 eV, has (+5/+4) at 2.62 eV; (+4/+3) at 2.95 eV; (+3/+2) at 3.18 eV; (+2/+1) at 3.59 eV; (+1/0) at 4.44 eV; (0/−1) at 4.73 eV. That puts (+5/+4) 3.06 eV, (+4/+3) 2.72 eV, (+3/+2) 2.49 eV, (+2/+1) 2.09 eV, (+1/0) 1.24 eV and (0/−1) 0.95 eV below HSE06's conduction-band bottom.", "At a charge of +3, it has 6 O at 1.99 to 2.25 Å. At a charge of +2, with one unpaired electron and 55% of the atoms' spin on one Ta, it has 7 O at 2.07 to 2.34 Å. At a charge of +4, with one unpaired electron and 84% of the atoms' spin on two Ta, it has 6 O at 1.91 to 2.15 Å. At a charge of +1, it has 7 O at 2.10 to 2.38 Å. At a charge of +5, it has 6 O at 1.91 to 2.00 Å.", "At a charge of +5, DD-RSH-CAM leaves a force of 0.7 eV/Å, net of any in the perfect cell, on an atom, so that state might gain up to some tenths of an eV by relaxing.", "Where Ta has a partly filled d or f shell, its levels are less sure, since its structures and spins are r²SCAN's, and a hybrid too can misplace such a shell. At a charge of +5 the correction for the cell's size is 4.1 eV. It takes the charge as a point, and hasn't been tested here at so high a charge, so what rests on that state is less sure than usual.", "The charge +3 is stable by only 0.05 eV, which is within this method's error, so it may not be stable at all."]}, "run_times": {"this_property": ["Our DFT code, r²SCAN DFPT permittivity and Born charges with their ground state (12 atoms, 72 k-points, further k-points of its own for the field's response): 8 s on 16 vCPUs (AMD EPYC).", "Our DFT code, RPA@r²SCAN dielectric matrix at one q-point with its ground state (12 atoms, 4 k-points, 1,321 empty bands, 150 eV screening cutoff): 19 s on 16 vCPUs (AMD EPYC).", "Our DFT code, DD-RSH-CAM single point (12 atoms, 40 k-points): 31 s on 16 vCPUs (AMD EPYC).", "Our DFT code, DD-RSH-CAM's screened stand-in single point with band energies (12 atoms, 40 k-points, bands at 4 k-points): 58 s on 16 vCPUs (AMD EPYC).", "Our DFT code, r²SCAN single point (12 atoms, 72 k-points): 7 s on 4 vCPUs (AMD EPYC).", "Our DFT code, HSE06 single point with band energies (12 atoms, 40 k-points, bands at 4 k-points): 84 s on 16 vCPUs (Intel Xeon).", "Our DFT code, r²SCAN single point with band energies (12 atoms, 126 k-points, bands at 4 k-points): 8 s on 4 vCPUs (AMD EPYC).", "Our DFT code, r²SCAN DFPT Γ-point phonons, permittivity and Born charges with their ground state (12 atoms, 72 k-points, further k-points of its own for the field's response): 16 s on 16 vCPUs (AMD EPYC).", "pydefect, finite-size charge corrections, 27 runs: 2 to 3 s each on 4 vCPUs, summing to 67 s.", "Its runs, timed or not, include those on the perfect crystal, and the semilocal search for the defect's structures."]}}